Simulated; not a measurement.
{"formula": "Rb2LiCaCl5", "space_group": "Cmc2_1", "property": "orbital make-up of the electronic states", "method": {"name": "r²SCAN+rVV10, with Löwdin's projections of the states", "program": "our DFT code", "known_error": "In our tests on 61 crystals, our DFT code and VASP agreed within 0.05 eV on a centre and 1 point on a share nine times in ten, but another choice of orbitals often changes a share by 10 to 60% of itself, and typically moves a centre by 0.1 eV, or by 0.3 for an early metal's d and 0.7 for a metal's p."}, "notes": ["Our DFT code projects the states on free atoms' orbitals, made orthogonal by Löwdin's method, and our own script averages over energy, so counts and shares are approximate.", "A shell's centre is the mean energy of the middle 80% of its filled states, over all its element's atoms, and its marks are the means around their 10% and 90% points. Its count includes its share of the bonds, so a formally empty shell has one too.", "Energies are from the valence-band top, and states are counted down to −17 eV. A shell may have gaps between its marks, so its centre is a mean and needn't be a level. Weight in a distant band can pull a mark far out, and the centre too.", "The shares of the highest filled and the lowest empty state are means over any states that are degenerate with them. Those within 0.3 eV can differ, since a flatter band nearby can outweigh that state.", "The rest of the states lies in shells that aren't named, such as most elements' outer s, or in no orbital, as between the atoms. Most metals' empty p shells aren't projected on, so their neighbours' counts and shares take in part of that weight.", "The empty d shell of Ca is projected on for the shares, and not for the counts.", "The d shell of Ca is wide enough to take in part of the neighbours' states, so its weight in the filled states can be too high.", "These states are calculated without spin–orbit coupling, which would split Rb 4p.", "The remaining notes are on the crystal's structure and ground state.", "The gap of a halide in r²SCAN+rVV10 is typically 25 to 35% too narrow, by our tests."], "values": {"filled_shells": {"Rb 4p": {"electrons_per_atom": 6.0, "centre_eV": -8.25, "lower_mark_eV": -8.4, "upper_mark_eV": -8.1}, "Cl 3p": {"electrons_per_atom": 5.8, "centre_eV": -1.06, "lower_mark_eV": -2.0, "upper_mark_eV": -0.3}}, "shares_within_0.3_eV_of_the_valence_band_top_percent": {"Cl 3p": 97, "the rest": 2}, "shares_within_0.3_eV_of_the_conduction_band_bottom_percent": {"Ca 3d": 66, "Cl 3p": 2, "the rest": 32}, "shares_of_the_highest_filled_state_percent": {"Cl 3p": 98, "the rest": 1}, "shares_of_the_lowest_empty_state_percent": {"Ca 3d": 71, "Cl 3p": 2, "the rest": 28}}, "structure": {"cell": {"a": 4.177, "b": 18.342, "c": 13.104}, "sites": [["Rb", "4a", 0, 0.1065, 0], ["Rb", "4a", 0, 0.1286, 0.3689], ["Li", "4a", 0, 0.4481, 0.2405], ["Ca", "4a", 0, 0.2049, 0.6654], ["Cl", "4a", 0, 0.0559, 0.652], ["Cl", "4a", 0, 0.288, 0.0281], ["Cl", "4a", 0, 0.3138, 0.3031], ["Cl", "4a", 0, 0.3494, 0.6811], ["Cl", "4a", 0, 0.5011, 0.3966]], "relaxed_in": "r²SCAN+rVV10", "starting_structure": "a calculated one from the Alexandria database"}, "ground_state": {"method": "r²SCAN+rVV10", "program": "our DFT code", "energy_above_hull_meV_per_atom": 16, "magnetic_order": "none"}, "notes_on_the_results": {"notes": ["The highest energy at which Rb 4p holds most of the states is −8.09 eV, and the next band begins 5.70 eV above that."]}, "run_times": {"this_property": ["Our DFT code, r²SCAN+rVV10 single point with density of states, 2 runs (18 atoms, 108 k-points, 980-point k-mesh for the density of states): 1.9 to 2.2 min each on 16 vCPUs (Intel Xeon).", "Of these, the runs added for the analysis of the shells (methods run: r²SCAN+rVV10) used 30 vCPU-minutes.", "Of these, the runs added for the analysis of the band edges (methods run: r²SCAN+rVV10) used 36 vCPU-minutes.", "A calculation may also rest on runs that weren't added for it."]}}